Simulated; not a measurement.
{"formula": "Cu2WSe4", "space_group": "I-42m", "property": "lattice thermal conductivity", "of": {"temperature_K": 300}, "method": {"name": "the phonons' Boltzmann equation with three-phonon, four-phonon and isotope scattering, and wave-like tunnelling between branches, on forces from r²SCAN+rVV10", "program": "The DFT code, phono3py 4.13 and FourPhonon 1.3, with our own scripts for the force constants", "known_error": "In our test of r²SCAN+rVV10 near 300 K on 14 crystals of layers or chains, and none of molecules, it was typically a factor of 1.4 from the measured value, and mostly too high."}, "notes": ["The crystal is taken as perfectly ordered, and any mixing of its elements on one kind of site, as in a solid solution, would usually lower the conductivity, and greatly if their masses differ widely.", "The conductivity is a mean over directions, for the perfect lattice as it is at 0 K, whether or not that survives to this temperature.", "The force constants were fitted to the forces in 148 randomly displaced supercells, with Born charges found by perturbation theory with r²SCAN.", "Across weak bonds the value is the least sure: in three layered crystals, other random supercells moved it by 11 to 24%, and the ratio of the best direction to the worst by up to 37%.", "The strongest bonds set the cubic forces' share, which says little of a loosely held atom.", "The carriers' medians are weighted by the heat that each mode carries, and that of the free path needn't be the product of the other two. These medians follow whichever modes still carry the heat, so more scattering can raise them.", "The carriers' speed along a direction is only its part that way, and the figures that name no direction are of the mean.", "Branches are counted from the lowest at each wavevector.", "The phonons' mesh has 1,694 wavevectors, and a listed mode's share of the heat is that of all its equivalent wavevectors together. The modes nearest Γ also stand for the longer waves that the mesh misses, so their shares, and those of the lowest frequencies, depend on the mesh.", "Tunnelling between branches is in the conductivity, and is left out of the shares of the heat and of the medians.", "The grains' walls are taken to scatter every phonon. The values by axis within one grain include tunnelling.", "Wavevectors q are in the reciprocal axes of the conventional cell.", "The values leave out spin–orbit coupling.", "The remaining notes are on the crystal's structure and ground state.", "r²SCAN+rVV10 puts Cu's and Ag's filled d levels too high, so such a compound's gap is typically 0.6 to 1.1 eV too narrow, and can close."], "values": {"conductivity_W_per_m_K": 4.6, "conductivity_by_axis_W_per_m_K": {"a": 6.2, "b": 6.2, "c": 1.3}, "isotopically_pure_conductivity_W_per_m_K": 4.7, "conductivity_in_100_nm_grains_W_per_m_K": 3.0, "conductivity_by_axis_within_one_100_nm_grain_W_per_m_K": {"a": 4.1, "b": 4.1, "c": 0.68}, "frequency_below_which_heat_is_carried_in_100_nm_grains_cm-1": {"50%": 46, "90%": 100}, "percent_of_heat_by_the_lowest_three_branches_in_100_nm_grains": 70, "lattice_thermal_diffusivity_mm2_per_s": 2.8, "isochoric_heat_capacity_MJ_per_m3_K": 1.66, "heat_carriers": {"median_free_path_nm": 50, "median_speed_km_per_s": 1.6, "median_lifetime_ps": 26, "percent_of_heat_capacity_that_carries_half_the_heat": 1.8}, "heat_carriers_along_the_best_direction": {"median_speed_km_per_s": 1.3, "median_lifetime_ps": 22, "percent_of_heat_capacity_that_carries_half_the_heat": 1.3}, "heat_carriers_along_the_worst_direction": {"median_speed_km_per_s": 1.0, "median_lifetime_ps": 47, "percent_of_heat_capacity_that_carries_half_the_heat": 0.24}, "frequency_below_which_heat_is_carried_cm-1": {"50%": 41, "90%": 83}, "percent_of_heat_by_frequency_cm-1": {"0 to 20": 12, "20 to 40": 37, "40 to 60": 28, "60 to 80": 10, "80 to 100": 6, "100 to 120": 2, "over 120": 5}, "percent_of_heat_by_branch": {"1": 16, "2": 27, "3": 37, "4": 5, "5": 4, "6": 4, "7 to 21": 7}, "modes_that_carry_the_most_heat": [{"branch": 3, "at": "q = (1/11, 0, 1/7)", "equivalent_wavevectors": 8, "frequency_cm-1": 23, "speed_km_per_s": 3.6, "lifetime_ps": 57, "percent_of_heat": 3.1}, {"branch": 3, "at": "q = (1/11, 1/11, 1/7)", "equivalent_wavevectors": 8, "frequency_cm-1": 28, "speed_km_per_s": 3.2, "lifetime_ps": 64, "percent_of_heat": 2.4}, {"branch": 3, "at": "q = (1/11, 0, 0)", "equivalent_wavevectors": 4, "frequency_cm-1": 21, "speed_km_per_s": 3.8, "lifetime_ps": 62, "percent_of_heat": 2.4}, {"branch": 3, "at": "q = (2/11, 1/11, 1/7)", "equivalent_wavevectors": 16, "frequency_cm-1": 44, "speed_km_per_s": 3.2, "lifetime_ps": 32, "percent_of_heat": 2.0}, {"branch": 2, "at": "q = (1/11, 0, 0)", "equivalent_wavevectors": 4, "frequency_cm-1": 10, "speed_km_per_s": 1.8, "lifetime_ps": 220, "percent_of_heat": 1.9}, {"branch": 3, "at": "q = (1/11, 1/11, 0)", "equivalent_wavevectors": 4, "frequency_cm-1": 27, "speed_km_per_s": 3.3, "lifetime_ps": 72, "percent_of_heat": 1.7}, {"branch": 3, "at": "q = (0, 0, 1/7)", "equivalent_wavevectors": 2, "frequency_cm-1": 10, "speed_km_per_s": 2.2, "lifetime_ps": 370, "percent_of_heat": 1.7}, {"branch": 3, "at": "q = (2/11, 1/11, 2/7)", "equivalent_wavevectors": 16, "frequency_cm-1": 45, "speed_km_per_s": 3.0, "lifetime_ps": 28, "percent_of_heat": 1.6}], "heat_capacity_weighted_anharmonic_linewidth_percent_of_frequency": 1.1, "cubic_forces_at_classical_thermal_displacements_percent_of_harmonic": 17, "four_phonon_percent_of_heat_carrying_phonons_scattering": 11, "tunnelling_percent_of_conductivity": 1}, "structure": {"cell": {"a": 5.517, "c": 10.797}, "sites": [["Cu", "4c", 0, 0.5, 0], ["W", "2a", 0, 0, 0], ["Se", "8i", 0.2433, 0.2433, 0.1305]], "relaxed_in": "r²SCAN+rVV10", "starting_structure": "a calculated one from the Materials Project"}, "ground_state": {"method": "r²SCAN+rVV10", "program": "dft", "energy_above_hull_meV_per_atom": 6, "magnetic_order": "none"}, "notes_on_the_results": {"notes": ["The conductivity would be 15% higher without four-phonon scattering, and 4% lower in the relaxation-time approximation.", "Our own correction for the longest sound waves, which phono3py's mesh samples poorly, gives 7% of the conductivity.", "By the fitted force constants, the lowest optical mode at Γ is 76 cm⁻¹, with 66% of its kinetic energy on Se and 32% on Cu; and the lowest mode of the waves that double the cell, at the zone-boundary point q = (0, 0, 1), is 28 cm⁻¹, moving the atoms mostly perpendicular to c, with 49% of its kinetic energy on Se, 30% on W and 21% on Cu. Under 40 cm⁻¹ the fit can be off by tens of cm⁻¹, and can hide a weak instability. A mode can be low because its atoms are heavy, so these shares needn't show which atom is held most loosely.", "A separate calculation of its harmonic spectrum, by frozen waves, found no imaginary mode at its own wavevectors."]}, "run_times": {"this_property": ["Drawing of randomly displaced supercells: 1 s on 4 vCPUs (AMD EPYC).", "r²SCAN+rVV10 single point, 106 runs: from 7 s (28 atoms, 12 k-points) to 26 s (35 atoms, 24 k-points) on 16 vCPUs (AMD EPYC), summing to 23 min.", "r²SCAN+rVV10 single point, 46 runs: from 18 s (21 atoms, 9 k-points) to 64 s (21 atoms, 18 k-points) on 4 vCPUs, summing to 25 min.", "r²SCAN DFPT permittivity and Born charges with their ground state (7 atoms, 5×5×5 k-mesh, further k-points of its own for the field's response): 23 s on 4 vCPUs (AMD EPYC 9R45).", "phono3py and FourPhonon, phonon Boltzmann transport with three-phonon scattering and randomly sampled four-phonon processes, after a fit of force constants to given forces (7 atoms, 1,694 three-phonon q-points): 6.1 min on 16 vCPUs (AMD EPYC).", "Together these used 9.5 vCPU-hours."]}}